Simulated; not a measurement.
{"formula": "Ir2MnGa", "space_group": "P4/mmm", "property": "altermagnetism and spin splitting", "method": {"name": "r²SCAN", "program": "dft", "known_error": "Its classing of a given order agreed with a second analysis for all 137 antiferromagnets in our tests, so it is as sure as the calculated order and structure."}, "notes": ["The values leave out spin–orbit coupling.", "The remaining notes are on the crystal's structure and ground state.", "A non-collinear magnetic order, of which none was calculated, may be lower.", "r²SCAN can give a metal moments that are too large, or that the real one lacks, and can choose the wrong order."], "caution": "The crystal's structure or ground state is in some doubt; see the notes after the results.", "structure": {"cell": {"a": 4.262, "c": 3.055}, "sites": [["Ir", "2e", 0, 0.5, 0.5], ["Mn", "1a", 0, 0, 0], ["Ga", "1c", 0.5, 0.5, 0]], "relaxed_in": "r²SCAN", "starting_structure": "a calculated one from the Open Quantum Materials Database"}, "values": {"is_altermagnet": false, "largest_spin_moment_within_a_sphere_μB": 3.75}, "ground_state": {"method": "r²SCAN", "program": "dft", "energy_above_hull_meV_per_atom": 22, "magnetic_order": "antiferromagnetic"}, "notes_on_the_results": {"notes": ["In the calculated order, spins are parallel out to 3.05 Å, and opposed in 1/4 of the Mn–Mn pairs at 4.26 Å and in 1/4 at 5.24 Å. The real crystal's pattern can be another.", "It isn't an altermagnet, since a translation takes one spin's atoms to the other's, which makes the two spins' bands the same at every k-point. None of the orders that were searched is one.", "The remaining notes are on the crystal's structure and ground state.", "The crystal lies 22 meV per atom above another structure of this formula, one from the Materials Project in space group Fm-3m.", "In its magnetic order, a distortion shifts atoms by up to 0.02 Å, which is averaged out in the structure that is given."]}}